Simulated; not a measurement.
{"formula": "PdS2", "space_group": "P2_1/c", "property": "electric field gradients and quadrupole couplings", "method": {"name": "r²SCAN+rVV10", "program": "dft", "known_error": "In our tests on 74 crystals, 83 quadrupole couplings of various elements lay typically 10% from the measured ones, and within 25% four times in five, though small ones can be far off."}, "notes": ["The gradients are for atoms at rest. Vzz is the tensor's principal value of largest size. A coupling is the size of eQVzz/h, for the isotope's tabulated quadrupole moment Q (Stone, IAEA, INDC(NDS)-0833, 2021)."], "caution": "The crystal's structure or ground state is in some doubt; see the notes after the results.", "structure": {"cell": {"a": 3.982, "b": 5.441, "c": 5.551, "beta": 107.62}, "sites": [["Pd", "2a", 0, 0, 0], ["S", "4e", 0.1682, 0.1035, 0.6464]], "relaxed_in": "r²SCAN+rVV10", "starting_structure": "a calculated one from the Alexandria database"}, "values": {"sites": {"Pd": {"Vzz_1e21_V_per_m2": null}, "S": {"Vzz_1e21_V_per_m2": 18.5, "asymmetry": 0.57, "Vzz_axis": "towards a neighbouring S", "isotope": "33S", "quadrupole_coupling_size_MHz": 31.0, "highest_NQR_line_MHz": 16.3}}}, "ground_state": {"method": "r²SCAN+rVV10", "program": "dft", "energy_above_hull_meV_per_atom": 0, "magnetic_order": "none"}, "notes_on_the_results": {"notes": ["In 10²¹ V/m², Vzz comes out as −6.08 (asymmetry 0.42) at Pd. That isn't given as a value, since it's what is left of large parts that cancel, on which our codes have disagreed.", "By Löwdin's projections, S's p orbital along the axis of Vzz holds 1.08 electrons, and the two across it 1.60 each on average. These counts move charge from anions to cations, so they compare only between sites with like neighbours, and to about 0.03 electron. In our tests such counts followed large changes of a gradient, but not always those of about 10%.", "The remaining notes are on the crystal's structure and ground state.", "At its size, the gap in r²SCAN+rVV10 is typically 20 to 40% too narrow, by our tests, and can be under half the real one."]}, "run_times": {"this_property": ["r²SCAN+rVV10 single point with electric field gradients (6 atoms, 320 k-points): 11 s on 4 vCPUs (AMD EPYC).", "r²SCAN+rVV10 single point (6 atoms, 320 k-points): 14 s on 4 vCPUs (AMD EPYC).", "Together these used 1.7 vCPU-minutes."]}}